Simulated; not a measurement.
{"formula": "AuSnF6", "space_group": "P-1", "property": "orbital make-up of the electronic states", "method": {"name": "r²SCAN+rVV10, with Löwdin's projections of the states", "program": "our DFT code", "known_error": "In our tests on 61 crystals, our DFT code and VASP agreed within 0.05 eV on a centre and 1 point on a share nine times in ten, but another choice of orbitals often changes a share by 10 to 60% of itself, and typically moves a centre by 0.1 eV, or by 0.3 for an early metal's d and 0.7 for a metal's p."}, "notes": ["Our DFT code projects the states on free atoms' orbitals, made orthogonal by Löwdin's method, and our own script averages over energy, so counts and shares are approximate.", "A shell's centre is the mean energy of the middle 80% of its filled states, over all its element's atoms, and its marks are the means around their 10% and 90% points. Its count includes its share of the bonds, so a formally empty shell has one too.", "What a shell has below the lowest energy that is counted, as in the 2s bands of N, O and F, is left out, so its count can be short.", "Energies are from the valence-band top, and states are counted down to −12 eV, or −17 for Sn 5s. A shell may have gaps between its marks, so its centre is a mean and needn't be a level. Weight in a distant band can pull a mark far out, and the centre too.", "The shares of the highest filled and the lowest empty state are means over any states that are degenerate with them. Those within 0.3 eV can differ, since a flatter band nearby can outweigh that state.", "The rest of the states lies in shells that aren't named, such as most elements' outer s, or in no orbital, as between the atoms. Most metals' empty p shells aren't projected on, so their neighbours' counts and shares take in part of that weight.", "These states are calculated without spin–orbit coupling, which would split Au 5d and Sn 5p.", "The remaining notes are on the crystal's structure and ground state.", "Without a U, the gap in r²SCAN+rVV10 of a compound with moments on an open d shell can be several times too narrow.", "With spin–orbit coupling a gap in r²SCAN+rVV10 is usually too narrow, so it needn't be nearer the real one than the gap without.", "r²SCAN+rVV10 can choose the wrong magnetic order, or give one to a crystal that really has none."], "structure": {"cell": {"a": 5.107, "b": 4.966, "c": 5.602, "alpha": 69.22, "beta": 86.57, "gamma": 60.28}, "sites": [["Au", "1a", 0, 0, 0], ["Sn", "1f", 0.5, 0, 0.5], ["F", "2i", 0.1342, 0.129, 0.2741], ["F", "2i", 0.2233, 0.2114, 0.7306], ["F", "2i", 0.4745, 0.4145, 0.285]], "relaxed_in": "r²SCAN+rVV10", "starting_structure": "a calculated one from the Alexandria database"}, "values": {"filled_shells": {"Au 5d": {"electrons_per_atom": 9.1, "centre_eV": -1.93, "lower_mark_eV": -5.2, "upper_mark_eV": -0.4}, "Sn 5s": {"electrons_per_atom": 0.5, "centre_eV": -7.5, "lower_mark_eV": -7.9, "upper_mark_eV": -4.4}, "Sn 5p": {"electrons_per_atom": 0.6, "centre_eV": -5.04, "lower_mark_eV": -6.4, "upper_mark_eV": -2.7}, "F 2p": {"electrons_per_atom": 5.6, "centre_eV": -3.68, "lower_mark_eV": -6.0, "upper_mark_eV": -2.0}}, "shares_within_0.3_eV_of_the_valence_band_top_percent": {"Au 5d": 55, "F 2p": 40, "Sn 5p": 1, "Sn 5s": 1, "the rest": 3}, "shares_within_0.3_eV_of_the_conduction_band_bottom_percent": {"Au 5d": 67, "F 2p": 27, "Sn 5s": 1, "Sn 5p": 1, "the rest": 4}, "shares_of_the_highest_filled_state_percent": {"Au 5d": 54, "F 2p": 42, "Sn 5s": 1, "the rest": 3}, "shares_of_the_lowest_empty_state_percent": {"Au 5d": 68, "F 2p": 25, "Sn 5p": 2, "the rest": 4}}, "ground_state": {"method": "r²SCAN+rVV10", "program": "our DFT code", "energy_above_hull_meV_per_atom": 29, "magnetic_order": "antiferromagnetic"}, "run_times": {"this_property": ["Our DFT code, r²SCAN+rVV10 single point with density of states (16 atoms, 80 k-points, 792-point k-mesh for the density of states, spin-polarised): 91 s on 16 vCPUs (AMD EPYC)."]}}